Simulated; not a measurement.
{"material": "amorphous Si₇₇Al₁₆Ti₇ oxide", "family": "silicate glasses and oxynitrides", "design": {"base": "Si", "second": "Ti", "second_percent": 7, "third": "Al", "third_percent": 16, "fourth": null, "fourth_percent": 0, "nitrogen": 0}, "nominal_atomic_percent": {"Al": 5.48, "O": 65.75, "Si": 26.37, "Ti": 2.4}, "method": "One cell of this glass, which learned potentials quenched from the melt and DFT then relaxed. One cell's values scatter about the glass's. Springs kept the hot anions from pairing. So fast a quench leaves more disorder than a real glass has, and the composition may really crystallise or unmix. VASP then calculated the cells in r²SCAN+rVV10 at one k-point, without spin. A cell counts as relaxed if no force is over 0.15 eV/Å. A learned potential proposes how the ions follow a strain or a field, and directions in which it slides are pinned. That can leave one cell's modulus a fifth too high. The moduli are Voigt's averages, an upper bound. Neighbours are counted within 1.32 times the cation's usual distance to its three nearest anions, and their means are over the cations. The mean bond length averages each kind of bond's median. The formation energy is from the elements' crystals and molecules, whose runs had their own cutoff and k-meshes, with no correction. The electrons' responses are plain r²SCAN's. The spectrum is of independent electrons on a finer mesh, with the empty bands raised by HSE06's shift. Tauc's line is fitted where α is 30,000 to 200,000 per cm, and no gap is given where it ends well below the cells' lowest transitions. The index is at 633 nm, from ε∞ in a finite field, with that spectrum's dispersion.", "check_against_measurements": {"summary": "Against measurements on dense films and bulk glasses of oxides and oxynitrides, this method's mean error, and its root-mean-square error in a change, were: density 1% low and 5% (45 cases); Young's modulus 18% low and 21% (29 cases); index 1% high and 3% (34 cases); dielectric constant κ 3% low and 37% (76 cases); Tauc gap 13% low and 23% (31 cases, and 1 with no value). Over amorphous materials of all sorts, they were 1% high and 2% for 50 bond lengths, and 1% high and 13% for 53 coordination numbers. No formation energy or thermal conductivity was compared.", "properties": {"density": {"bar": "met", "least_change_taken_as_resolved": "12%"}, "Young's modulus": {"bar": "missed, with an error in a change of 21% (23% among films), against a bar of 11% and 64% for predicting no change", "least_change_taken_as_resolved": "26%"}, "refractive index": {"bar": "missed, with an error in a change of 4.1% among films, against a bar of 3.5% and 19% for predicting no change", "least_change_taken_as_resolved": "7%"}, "dielectric constant κ": {"bar": "missed, with an error in a change of 37% (45% among films), against a bar of 15% and 90% for predicting no change", "least_change_taken_as_resolved": "57%"}, "Tauc gap": {"bar": "missed, with an error in a change of 23%, against a bar of 9% and 39% for predicting no change", "least_change_taken_as_resolved": "26%"}, "mean bond length": {"bar": "missed, with an error in a change of 2.7% among films, against a bar of 2% and 22% for predicting no change", "least_change_taken_as_resolved": "4%"}, "mean coordination number": {"bar": "missed, with an error in a change of 13% (15% among films), against a bar of 10% and 69% for predicting no change", "least_change_taken_as_resolved": "17%"}}}, "atoms_in_the_cell": {"Al": 6, "O": 67, "Si": 27, "Ti": 2}, "density_g_per_cm3": 2.213, "youngs_modulus_gpa": 63.621, "mean_coordination": 4.057, "mean_bond_length_angstrom": 1.661, "formation_energy_ev_per_atom": -2.984, "static_dielectric_constant": 4.318, "refractive_index": 1.491, "bulk_modulus_gpa": 33.712, "shear_modulus_gpa": 26.834, "electronic_dielectric_constant": 2.193, "hse06_gap_between_levels_at_gamma_ev": 5.388, "failures": [], "structure_from_the_learned_potential": {"cubic_cell_side_angstrom": 11.675, "positions_angstrom": {"Al": [[11.09, 7.327, 2.179], [6.002, 5.161, 4.551], [3.051, 10.193, 7.97], [5.174, 11.574, 5.991], [8.419, 8.767, 3.368], [0.278, 6.025, 0.088]], "O": [[1.172, 0.412, 5.881], [10.158, 10.365, 0.315], [11.383, 7.698, 0.438], [5.579, 7.86, 10.834], [4.761, 3.956, 4.932], [0.866, 10.91, 11.094], [11.368, 3.817, 8.623], [1.797, 11.386, 8.601], [5.835, 10.672, 7.32], [9.558, 8.12, 2.253], [9.982, 8.347, 9.856], [1.145, 1.324, 3.333], [10.517, 1.764, 7.321], [3.135, 7.361, 10.449], [1.419, 7.166, 5.636], [2.924, 9.52, 2.368], [9.801, 4.095, 6.283], [7.131, 2.624, 2.971], [0.952, 6.019, 7.952], [11.636, 2.665, 5.176], [11.206, 8.83, 6.278], [5.368, 3.507, 9.809], [5.257, 10.675, 1.945], [4.471, 5.213, 11.601], [7.621, 4.989, 5.213], [2.044, 9.276, 7.015], [6.383, 5.134, 2.829], [2.688, 2.315, 5.33], [5.431, 5.411, 7.931], [3.797, 9.735, 11.597], [8.746, 4.264, 1.669], [6.924, 9.507, 9.451], [3.55, 0.046, 7.002], [11.105, 3.105, 2.283], [9.684, 6.723, 5.54], [11.238, 5.657, 10.306], [4.269, 2.55, 0.334], [5.357, 6.531, 5.437], [3.215, 4.904, 9.384], [1.894, 5.513, 0.056], [7.798, 7.036, 9.504], [1.382, 9.632, 4.522], [9.983, 4.921, 3.861], [3.119, 0.263, 1.196], [6.556, 3.721, 0.556], [4.263, 9.456, 9.073], [9.989, 6.145, 8.207], [7.989, 8.469, 0.044], [11.635, 1.303, 9.667], [8.903, 8.361, 7.445], [7.281, 11.479, 3.503], [5.793, 7.989, 7.557], [9.063, 1.797, 5.076], [1.505, 2.11, 7.817], [5.031, 10.564, 4.594], [4.055, 3.244, 7.429], [11.392, 0.843, 1.145], [3.424, 6.881, 7.29], [0.899, 7.748, 2.881], [11.084, 5.592, 1.651], [6.761, 8.964, 3.147], [6.101, 1.288, 5.533], [2.492, 1.267, 10.561], [0.474, 10.194, 2.035], [9.002, 9.153, 4.907], [2.421, 4.778, 6.066], [1.751, 2.498, 1.104]], "Si": [[5.018, 6.677, 6.974], [9.182, 5.205, 5.263], [2.061, 0.741, 7.183], [5.878, 9.415, 8.238], [3.779, 10.47, 1.385], [7.104, 8.183, 10.421], [3.556, 3.619, 5.893], [7.16, 3.976, 2.048], [3.157, 5.737, 10.798], [1.442, 9.254, 2.957], [6.045, 10.396, 3.35], [11.624, 2.289, 8.367], [10.184, 2.566, 5.93], [10.172, 4.405, 2.371], [1.241, 0.397, 10.05], [11.344, 5.423, 8.748], [9.705, 8.267, 6.034], [4.531, 4.249, 8.624], [0.503, 1.967, 1.985], [1.085, 8.738, 5.847], [11.58, 10.976, 0.758], [2.953, 1.666, 0.404], [4.166, 8.569, 10.572], [2.052, 6.188, 6.758], [9.189, 7.438, 8.745], [1.223, 1.725, 4.882], [5.189, 3.76, 11.418]], "Ti": [[7.402, 1.44, 4.311], [9.815, 8.644, 11.634]]}}, "structure_relaxed_by_dft": {"cubic_cell_side_angstrom": 11.615, "positions_angstrom": {"Al": [[10.842, 7.043, 2.277], [6.04, 5.134, 4.44], [3.317, 10.325, 7.857], [5.058, 11.611, 6.017], [8.429, 8.806, 3.499], [0.345, 6.15, 11.586]], "O": [[1.126, 0.478, 5.926], [9.965, 10.362, 0.373], [11.244, 7.686, 0.547], [5.501, 7.675, 10.739], [4.978, 3.792, 4.908], [0.749, 10.791, 10.994], [11.281, 3.898, 8.947], [1.852, 11.377, 8.564], [5.213, 10.457, 7.403], [9.412, 8.058, 2.302], [9.877, 8.318, 9.93], [1.049, 1.174, 3.34], [10.394, 2.059, 7.303], [3.027, 7.17, 10.588], [1.55, 7.3, 5.499], [2.819, 9.29, 2.367], [9.868, 4.28, 5.945], [6.95, 2.492, 3.004], [0.863, 5.671, 7.401], [0.049, 2.727, 5.128], [11.34, 8.91, 6.46], [5.251, 3.333, 9.717], [5.205, 10.433, 2.03], [4.42, 4.996, 11.581], [7.759, 5.287, 4.84], [2.326, 9.426, 6.837], [6.233, 5.003, 2.697], [2.727, 2.324, 5.125], [5.382, 5.325, 7.964], [3.775, 9.583, 11.594], [8.658, 4.043, 1.825], [6.786, 9.432, 9.417], [3.526, 0.388, 6.961], [11.094, 3.108, 2.389], [9.846, 6.907, 5.485], [0.259, 6.243, 9.906], [4.301, 2.341, 0.367], [5.319, 6.388, 5.418], [3.11, 4.783, 9.39], [1.821, 5.298, 0.212], [7.75, 7.002, 9.427], [1.257, 9.683, 4.435], [10.148, 5.428, 3.518], [3.075, 0.132, 1.269], [6.566, 3.531, 0.492], [4.115, 9.208, 9.112], [9.958, 6.115, 8.251], [7.846, 8.373, 0.104], [11.516, 1.272, 9.583], [8.962, 8.397, 7.452], [7.265, 11.348, 3.529], [5.768, 7.86, 7.505], [9.085, 1.889, 4.974], [1.429, 2.242, 7.811], [4.955, 10.582, 4.644], [3.909, 3.287, 7.309], [11.312, 0.874, 1.09], [3.373, 6.727, 7.25], [0.701, 7.64, 2.92], [10.857, 5.456, 1.234], [6.737, 8.847, 3.441], [6.247, 1.198, 5.69], [2.399, 1.216, 10.595], [0.415, 10.128, 1.982], [9.177, 9.331, 4.939], [2.584, 4.846, 5.599], [1.803, 2.442, 1.22]], "Si": [[4.972, 6.546, 6.951], [9.313, 5.471, 5.007], [1.991, 0.851, 7.23], [5.661, 9.21, 8.302], [3.718, 10.267, 1.458], [7.02, 8.09, 10.388], [3.621, 3.595, 5.703], [7.043, 3.806, 2.029], [3.063, 5.535, 10.854], [1.297, 9.13, 2.919], [5.994, 10.281, 3.448], [11.508, 2.417, 8.417], [10.192, 2.703, 5.817], [10.147, 4.381, 2.225], [1.177, 0.36, 9.998], [11.425, 5.489, 8.598], [9.842, 8.423, 6.083], [4.415, 4.168, 8.583], [0.498, 1.923, 2.015], [1.229, 8.855, 5.825], [11.432, 10.92, 0.736], [2.935, 1.542, 0.488], [4.059, 8.374, 10.6], [2.087, 6.124, 6.45], [9.175, 7.439, 8.748], [1.248, 1.703, 4.836], [5.157, 3.566, 11.339]], "Ti": [[7.412, 1.371, 4.34], [9.679, 8.61, 0.104]]}}, "run_times": ["melt and quench on the learned potential PET-MAD-S 1.6 (with VASP's single points, to correct its pressure), 6 runs (97 to 102 atoms): 7,394 to 8,095 s each on 4 vCPUs (AMD EPYC).", "r²SCAN+rVV10 relaxation in VASP, 6 runs (97 to 102 atoms): 190 to 1,522 s each on 16 vCPUs (AMD EPYC).", "r²SCAN response to a field in VASP, 4 runs (97 to 102 atoms): 863 to 1,554 s each on 16 vCPUs (AMD EPYC).", "r²SCAN response to a field in VASP (again, by damped steps, as the Born charges had missed their sum rule), 4 runs (97 to 102 atoms): 964 to 1,747 s each on 16 vCPUs (AMD EPYC, Intel Xeon).", "r²SCAN+rVV10 force constants in VASP, 4 runs (97 to 102 atoms): 577 to 1,564 s each on 16 vCPUs (AMD EPYC, Intel Xeon).", "r²SCAN+rVV10 elastic constants in VASP, 6 runs (97 to 102 atoms): 450 to 1,204 s each on 16 vCPUs (AMD EPYC, Intel Xeon).", "HSE06 levels in VASP, 4 runs (97 to 102 atoms): 97 to 168 s each on 16 vCPUs (AMD EPYC, Intel Xeon).", "r²SCAN optical spectrum in VASP, 4 runs (97 to 102 atoms): 394 to 768 s each on 16 vCPUs (AMD EPYC, Intel Xeon)."]}